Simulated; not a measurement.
{"formula": "AgBS2", "space_group": "C2/c", "property": "relaxed structure and formation energy", "method": {"name": "r²SCAN+rVV10", "program": "dft", "known_error": "On layered crystals in our tests, it missed measured formation enthalpies by 0.08 eV per atom and volumes by 1.9% on average. Its competing phases and elements may have used any of our builds. Put on one zero, their energies agreed within 0.13 meV per atom in nine of ten, but about one magnetic run in fifty ended in another state."}, "notes": ["The hull is built from a list of measured and predicted phases of these elements, in the same method. Most of those were relaxed by a learned potential and then loosely by DFT, which in a few left the potential's cell as it was.", "In our tests the cohesive energies of 22 transition metals missed by 0.4 eV per atom on average, and a compound carries its elements' errors in proportion.", "The formation energy is relative to fcc Ag, α-rhombohedral B and orthorhombic S₈.", "r²SCAN+rVV10 puts Cu's and Ag's filled d levels too high, so such a compound's gap is typically 0.6 to 1.1 eV too narrow, and can close."], "caution": "Some of these results are doubtful; see the notes after them.", "structure": {"cell": {"a": 7.74, "b": 8.542, "c": 5.174, "beta": 120.53}, "sites": [["Ag", "4e", 0, 0.086, 0.25], ["B", "4e", 0, 0.4944, 0.25], ["S", "8f", 0.1495, 0.3806, 0.6196]], "relaxed_in": "r²SCAN+rVV10", "before_relaxation": {"source": "a calculated one from the Alexandria database", "space_group": "C2/c", "cell": {"a": 7.329, "b": 10.134, "c": 5.244, "beta": 113.79}, "sites": [["Ag", "4e", 0, 0.0817, 0.25], ["B", "4e", 0, 0.498, 0.25], ["S", "8f", 0.1428, 0.3969, 0.5828]]}}, "values": {"formation_energy_eV_per_atom": -0.304, "energy_above_hull_meV_per_atom": 58, "cohesive_energy_eV_per_atom": 4.21, "band_gap_eV": 1.66, "gap_is_direct": false, "least_direct_gap_eV": 2.0, "density_g_per_cm3": 4.12, "volume_Å3_per_atom": 18.41, "magnetic_order": "none", "dimensions_of_bonding": 3, "is_polar": false, "nearest_neighbours_Å": {"B–S": 1.92, "Ag–S": 2.46}, "neighbours": {"Ag": "4 S (2 at 2.46 and 2 at 3.01 Å, the nearest two 167° apart) and 2 Ag at 2.98 Å [AgS₄, all to one side, with angles of 67, 73, 95 and 167°; 2 more S at 3.48 Å]", "B": "4 S (2 at 1.92 and 2 at 1.93 Å)", "S": "2 B at 1.92 and 1.93 Å (84° apart) and 2 Ag at 2.46 and 3.01 Å"}, "lowest_mixture_of_other_formulas": [{"formula": "Ag3BS3", "space_group": "C2/c", "share_of_atoms": 0.583, "formation_energy_eV_per_atom": -0.256, "structure_is_by_analogy": true}, {"formula": "B2S3", "space_group": "P2_1/c", "share_of_atoms": 0.417, "formation_energy_eV_per_atom": -0.479, "structure_is_from": "Alexandria"}], "energy_above_that_mixture_meV_per_atom": 45}, "notes_on_the_results": {"notes": ["DFT reaches this structure both by itself and after a learned potential has taken the relaxation's first steps. No distortion of lower symmetry was looked for, except any that an order of spins or orbitals brings, so the crystal may be unstable against one.", "The crystal's relaxation moved far from the starting structure.", "Through its 4 S, Ag shares edges with 2 Ag and 1 B, and corners with 6 B. Through its 4 S, B shares edges with 1 Ag and 2 B, and corners with 6 Ag.", "The crystal's strongest bonds, judged by their lengths, formed layers before its relaxation, and now form a three-dimensional network. A bond that joins them, Ag–S, has shortened from 3.59 to 3.01 Å.", "The crystal lies 58 meV per atom above another structure of this formula, one from our own calculations in space group Ima2. That structure has a formation energy of −0.362 eV per atom and 17.2 Å³ per atom, and is listed with 8 atoms in its primitive cell. On its own mesh of k-points, that structure's gap is 1.3 eV in r²SCAN+rVV10.", "No moments survive from a start with parallel spins.", "The band gap is indirect, from a point near k = (0.42, 0, 0.15) to a point near k = (0.6, 0, −0.67). The least direct gap lies at a point near k = (0.51, 0, 0.28). Here k is in the reciprocal axes of the conventional cell."]}, "run_times": {"relaxation_and_ground_state": ["The learned potential PET-MAD, first guess at the structure, which DFT may not use (8 atoms): 13 s on 4 vCPUs (Intel Xeon).", "r²SCAN+rVV10 single point, 2 runs (8 atoms, 60 k-points, spin-polarised): 6 to 7 s each on 4 vCPUs (AMD EPYC).", "r²SCAN+rVV10 relaxation, 4 runs (8 atoms): from 8 s (36 k-points, 7 steps) to 13 s (60 k-points, 9 steps) on 4 vCPUs (AMD EPYC), summing to 44 s.", "r²SCAN+rVV10 relaxation (8 atoms, 252 k-points, 2 steps): 7 s on 16 vCPUs (AMD EPYC).", "r²SCAN+rVV10 single point with band energies (8 atoms, 75 k-points, bands at 127 k-points): 5 s on 16 vCPUs (AMD EPYC).", "r²SCAN+rVV10 single point with band energies, 2 runs (8 atoms, 75 k-points): 5 s (bands at 10 k-points) and 6 s (bands at 29 k-points) on 4 vCPUs (AMD EPYC).", "Together these used 8.6 vCPU-minutes."]}}